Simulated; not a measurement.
{"formula": "Cd4SeF6", "space_group": "R-3m", "property": "Bader charges", "method": {"name": "r²SCAN, with Bader's analysis of the density", "program": "our DFT code", "known_error": "In our tests on over 100 crystals, our DFT code's and VASP's mean charges of an element differed by 0.01 e in the median, and by about 0.3 e at most, in perchlorates, where our DFT code's match a calculation with all the electrons."}, "notes": ["Sites are numbered by element in the order of the structure's list, and are given only where an element's atoms differ by 0.05 e or more.", "A Bader charge is not an oxidation state: in a salt it's usually smaller, and in an alloy it also counts how the atoms share the space.", "Our own script averages the atoms' charges, and gives any maximum of the density on a bond between two like atoms of a non-metal or metalloid to those atoms."], "caution": "The crystal's structure or ground state is in some doubt; see the notes after the results.", "values": {"mean_charges_e": {"Cd": 1.38, "Se": -0.88, "F": -0.77}, "charges_of_unlike_sites_e": {"Cd1": 1.53, "Cd2": 1.23}, "mean_basin_volumes_Å3": {"Cd": 14.7, "Se": 26.4, "F": 13.0}}, "structure": {"cell": {"a": 3.891, "c": 37.386}, "sites": [["Cd", "6c", 0, 0, 0.2071], ["Cd", "6c", 0, 0, 0.3773], ["Se", "3a", 0, 0, 0], ["F", "6c", 0, 0, 0.1459], ["F", "6c", 0, 0, 0.2677], ["F", "6c", 0, 0, 0.4389]], "relaxed_in": "r²SCAN", "starting_structure": "a calculated one from the Alexandria database"}, "ground_state": {"method": "r²SCAN", "program": "our DFT code", "energy_above_hull_meV_per_atom": 34, "magnetic_order": "none"}, "notes_on_the_results": {"notes": ["The remaining notes are on the crystal's structure and ground state.", "Learned potentials relaxed some other structures of this formula and put them higher, and DFT didn't calculate them, so one may still be lower.", "At its size, the gap in r²SCAN is typically 20 to 40% too narrow, by our tests, and can be under half the real one."]}, "run_times": {"this_property": ["Our DFT code, r²SCAN single point with Bader charges (11 atoms, 256 k-points): 18 s on 4 vCPUs (Intel Xeon)."]}}